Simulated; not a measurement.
{"formula": "Pb2ZrTiO6", "space_group": "I4mm", "property": "core-level binding energy in X-ray photoemission", "of": {"line": "Pb 4f7/2"}, "method": {"name": "HSE06 without the valence electrons' spin–orbit coupling, with a core electron taken out of one atom in a supercell of 80 atoms, and the valence electrons relaxed (ΔSCF)", "program": "dft", "known_error": "In our tests without moments, this calculation in HSE06 put 15 measured lines of elements past Ti too low by 0.4 to 2.8 eV, so only differences between one element's crystals should be set against measurements."}, "notes": ["The hole leaves the supercell charged. The DFT code adds 0.34 eV for its periodic images, with the electrons' permittivity of 5.8 to 6.1 that it gives in r²SCAN.", "Counted from the valence band's top, an energy tells as much of that top as of the atom's charge, and a spectrum that is counted from the Fermi level would lie higher.", "The energies are the calculation's own, with no measured line to set their scale. In the supercell, the DFT code's search for a lower state of the electrons was off. Satellites, vibrations and surfaces are left out.", "The remaining notes are on the crystal's structure and ground state.", "The gap in r²SCAN is typically 20 to 30% too narrow, by our tests."], "caution": "The crystal's structure or ground state is in some doubt; see the notes after the results.", "values": {"binding_energy_from_the_valence_band_top_eV": 135.09, "counted_from": "the valence band's top"}, "structure": {"cell": {"a": 5.679, "c": 8.428}, "sites": [["Pb", "4b", 0, 0.5, 0], ["Zr", "2a", 0, 0, 0.2235], ["Ti", "2a", 0, 0, 0.7208], ["O", "2a", 0, 0, 0.4527], ["O", "2a", 0, 0, 0.9351], ["O", "8c", 0.2427, 0.2427, 0.6829]], "relaxed_in": "r²SCAN", "starting_structure": "an ordered model of a disordered alloy, made by putting other elements into a structure from the Materials Project or the Crystallography Open Database and relaxing it with the learned potential PET-OMat"}, "ground_state": {"method": "r²SCAN", "program": "dft", "energy_above_hull_meV_per_atom": 31, "magnetic_order": "none"}, "notes_on_the_results": {"notes": ["The same calculation in plain r²SCAN gives 136.67 eV. Part of that difference is the core's own, and alike in all of the element's crystals.", "The remaining notes are on the crystal's structure and ground state.", "Another structure of this formula, one from the Materials Project in space group P4mm, lies 10 meV per atom below the crystal."]}, "run_times": {"this_property": ["HSE06 single point (10 atoms, 32 k-points): 13 s on 16 vCPUs (AMD EPYC).", "r²SCAN DFPT permittivity and Born charges with their ground state (10 atoms, 5×5×5 k-mesh, 5×5×5 k-mesh for the density and further k-points of its own for the field's response): 9 s on 16 vCPUs (AMD EPYC).", "pydefect, image-charge correction: 1 s on 4 vCPUs (Intel Xeon).", "HSE06 ΔSCF core-level binding energy from a ground state and a spin-polarised core-hole run (80 atoms, 4 k-points): 24 min on 32 vCPUs (AMD EPYC).", "r²SCAN single point (10 atoms, 32 k-points): 6 s on 4 vCPUs (AMD EPYC).", "r²SCAN ΔSCF core-level binding energy from a ground state and a spin-polarised core-hole run (80 atoms, 4 k-points): 50 s on 16 vCPUs (AMD EPYC).", "Together these used 13 vCPU-hours."]}}